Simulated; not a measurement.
{"formula": "WTeCl9", "space_group": "P-1", "property": "magnetic ordering temperature, exchange couplings and magnons", "method": {"name": "r²SCAN+U+rVV10 (U = 3 eV on W) fit to collinear orders' energies, with a classical Monte Carlo", "program": "The DFT code and UppASD 6.0.2", "known_error": "On oxides and fluorides with a U it was mostly too low, and came within a quarter of the measured ordering temperature for 7 of 9 in our first test but only 1 of 11 in a second, where it gave 0.1 to 2 times the measured one, and it was far too high for a ferromagnetic iodide."}, "notes": ["These values belong to the calculated collinear order, which may well not be the real one, and another order would have others.", "The couplings are from the energies of collinear orders, with the relaxed crystal held. 22 runs were made, in cells of up to 44 atoms. The k-meshes have 8 to 16 points.", "The model leaves out anisotropy, which can hold a collinear order against a small gain.", "The Curie–Weiss temperature is much rougher than an ordering temperature, and can have the wrong sign where couplings compete.", "A coupling's neighbours are the number of such pairs that an atom of its first site has, on average.", "With the same couplings, quantum spins S would have mean-field and Curie–Weiss temperatures (S + 1)/S times as large as these classical ones.", "With a U the couplings and magnons may still be too strong. Classical spins order too low, which can hide that in the temperature.", "The values leave out spin–orbit coupling.", "The remaining notes are on the crystal's structure and ground state.", "The magnetic orders were compared without spin–orbit coupling, which is strong on W, and can change which is lowest.", "r²SCAN+U+rVV10 can choose the wrong magnetic order, or give one to a crystal that really has none.", "A U can give moments to a compound with one d electron that really has none, as it does the metal SrVO₃, and VO₂, whose ions really pair."], "caution": "Some of these results are doubtful; see the notes after them.", "values": {"curie_temperature_K": null, "mean_field_temperature_K": null, "curie_weiss_temperature_K": 12, "model_keeps_the_order": false, "magnon_bandwidth_meV": null, "mean_spins_with_what_they_induce_μB": {"W": 1.0}, "chief_couplings": [{"pair": "W–W", "distance_Å": 5.42, "neighbours": 1, "J_meV": 3.14}, {"pair": "W–W", "distance_Å": 6.3, "neighbours": 2, "J_meV": -0.12}, {"pair": "W–W", "distance_Å": 7.06, "neighbours": 1, "J_meV": 0.16}, {"pair": "W–W", "distance_Å": 7.08, "neighbours": 1, "J_meV": 0.09}, {"pair": "W–W", "distance_Å": 7.59, "neighbours": 1, "J_meV": 0.05}, {"pair": "W–W", "distance_Å": 8.18, "neighbours": 1, "J_meV": 0.05}, {"pair": "W–W", "distance_Å": 9.22, "neighbours": 1, "J_meV": -0.03}]}, "structure": {"cell": {"a": 6.3, "b": 9.165, "c": 11.06, "alpha": 73.57, "beta": 74.67, "gamma": 88.82}, "sites": [["W", "2i", 0.073, 0.2573, 0.2964], ["Te", "2i", 0.3738, 0.3273, 0.8327], ["Cl", "2i", 0.0001, 0.3037, 0.0882], ["Cl", "2i", 0.067, 0.4947, 0.6947], ["Cl", "2i", 0.1688, 0.2472, 0.4818], ["Cl", "2i", 0.1888, 0.1084, 0.8329], ["Cl", "2i", 0.2278, 0.0315, 0.2848], ["Cl", "2i", 0.2718, 0.8549, 0.6113], ["Cl", "2i", 0.3774, 0.8072, 0.0622], ["Cl", "2i", 0.3993, 0.6379, 0.3765], ["Cl", "2i", 0.4262, 0.3893, 0.1697]], "relaxed_in": "r²SCAN+U+rVV10 (U = 3 eV on W)", "starting_structure": "a calculated one from the Materials Project"}, "ground_state": {"method": "r²SCAN+U+rVV10", "program": "dft", "energy_above_hull_meV_per_atom": 6, "magnetic_order": "ferromagnetic", "kind_of_order_is_decided_in_this_method": false}, "notes_on_the_results": {"notes": ["They are fitted to E = −Σ J e·e over pairs of unit vectors, so a positive J favours parallel spins. There are 9 couplings, out to 9.3 Å, which take in those of longer bonds. Of the couplings, 2 are too small to tell from none, and taken as none. The fit has no separate term for one bond within that reach, at 8.44 Å, so its coupling is either missing or taken in by others. The fit misses the energies by 0.02 meV per spin, where those energies span 3.6 meV per spin. One of the orders lies 0.20 meV per spin below the calculated order.", "All of one atom's couplings add up to: W +3.21 meV.", "Cooled in UppASD, the model ends in another collinear order, 0.18 meV per spin below this order. That gain is 9.9% of the cooled state's energy. In that state the W–W pairs at 6.30 Å that are parallel in this order have a mean cosine of −1.00, and the W–W pairs at 7.59 Å that are parallel in this order have a mean cosine of −1.00.", "In a classical Monte Carlo (UppASD) the cooled state orders at 2.0 K, against 14 K in mean field. Since that state isn't the collinear order that was calculated, neither of its temperatures is given as a value.", "The remaining notes are on the crystal's structure and ground state.", "The magnetic order is undecided, since the lowest states are too close to rank with confidence.", "The gap depends on the order: in r²SCAN+U+rVV10 and on the same k-points, another state, with opposed spins and no net moment, has a gap that is 0.17 eV wider.", "The gap in r²SCAN+U+rVV10 may be too narrow, but a U on Mo or W can also open a gap in a crystal that is really a metal."]}, "run_times": {"this_property": ["r²SCAN+U+rVV10 single point, 22 runs (spin-polarised): from 10 s (22 atoms, 16 k-points) to 62 s (44 atoms, 8 k-points) on 16 vCPUs, summing to 9.2 min.", "UppASD, classical Heisenberg Monte Carlo temperature scan with the model's ground state (2 spins and 8 couplings per cell, supercells of some thousands of spins): 35 s on 16 vCPUs (AMD EPYC).", "Together these used 2.6 vCPU-hours."]}}